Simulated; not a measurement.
{"formula": "KErW2O8", "space_group": "C2/c", "property": "orbital make-up of the electronic states", "method": {"name": "r²SCAN, with Löwdin's projections of the states", "program": "our DFT code", "known_error": "In our tests on 61 crystals, our DFT code and VASP agreed within 0.05 eV on a centre and 1 point on a share nine times in ten, but another choice of orbitals often changes a share by 10 to 60% of itself, and typically moves a centre by 0.1 eV, or by 0.3 for an early metal's d and 0.7 for a metal's p."}, "notes": ["Our DFT code projects the states on free atoms' orbitals, made orthogonal by Löwdin's method, and our own script averages over energy, so counts and shares are approximate.", "A shell's centre is the mean energy of the middle 80% of its filled states, over all its element's atoms, and its marks are the means around their 10% and 90% points. Its count includes its share of the bonds, so a formally empty shell has one too.", "What a shell has below the lowest energy that is counted, as in the 2s bands of N, O and F, is left out, so its count can be short.", "Energies are from the valence-band top, and states are counted down to −12 eV, or −17 for K 3p. A shell may have gaps between its marks, so its centre is a mean and needn't be a level. Weight in a distant band can pull a mark far out, and the centre too.", "The shares of the highest filled and the lowest empty state are means over any states that are degenerate with them. Those within 0.3 eV can differ, since a flatter band nearby can outweigh that state.", "The rest of the states lies in shells that aren't named, such as most elements' outer s, or in no orbital, as between the atoms. Most metals' empty p shells aren't projected on, so their neighbours' counts and shares take in part of that weight.", "The d shell of Er is wide enough to take in part of the neighbours' states, so its weight in the filled states can be too high.", "These states are calculated without spin–orbit coupling, which would split W 5d.", "The remaining notes are on the crystal's structure and ground state.", "Er is calculated as trivalent, with its 4f electrons held in the core, so their moment and levels are left out. Its PAW file is pslibrary's, regenerated with an added f projector that was set by agreement with VASP.", "The gap in r²SCAN is usually too narrow, but the 4f levels that are left out, above all Pr's and Tb's, can really lie inside a wide gap, and make the real one narrower still.", "The ground state's values with spin–orbit coupling are our DFT code's without it, plus the changes that VASP finds in r²SCAN, since our DFT code can't add it with our PAW files that hold 4f electrons in the core."], "structure": {"cell": {"a": 10.614, "b": 10.287, "c": 7.516, "beta": 130.8}, "sites": [["K", "4e", 0, 0.2006, 0.25], ["Er", "4e", 0, 0.7722, 0.25], ["W", "8f", 0.1974, 0.5005, 0.7361], ["O", "8f", 0.0232, 0.391, 0.9692], ["O", "8f", 0.125, 0.0825, 0.6885], ["O", "8f", 0.1918, 0.4236, 0.4443], ["O", "8f", 0.2235, 0.1579, 0.1231]], "relaxed_in": "r²SCAN", "starting_structure": "a calculated one from the Materials Project"}, "values": {"filled_shells": {"K 3p": {"electrons_per_atom": 6.0, "centre_eV": -10.89, "lower_mark_eV": -10.9, "upper_mark_eV": -10.8}, "Er 5d": {"electrons_per_atom": 1.1, "centre_eV": -2.69, "lower_mark_eV": -4.8, "upper_mark_eV": -0.7}, "W 5d": {"electrons_per_atom": 3.1, "centre_eV": -3.79, "lower_mark_eV": -5.0, "upper_mark_eV": -1.9}, "O 2p": {"electrons_per_atom": 4.8, "centre_eV": -2.04, "lower_mark_eV": -4.6, "upper_mark_eV": -0.3}}, "shares_within_0.3_eV_of_the_valence_band_top_percent": {"O 2p": 97, "W 5d": 1, "Er 5d": 1, "the rest": 2}, "shares_within_0.3_eV_of_the_conduction_band_bottom_percent": {"W 5d": 64, "O 2p": 27, "Er 5d": 5, "the rest": 4}, "shares_of_the_highest_filled_state_percent": {"O 2p": 97, "Er 5d": 1, "the rest": 2}, "shares_of_the_lowest_empty_state_percent": {"W 5d": 65, "O 2p": 27, "Er 5d": 6, "the rest": 3}}, "ground_state": {"method": "r²SCAN", "program": "our DFT code", "energy_above_hull_meV_per_atom": 0, "magnetic_order_without_4f_moments": "none"}, "notes_on_the_results": {"notes": ["The highest energy at which K 3p holds most of the states is −10.79 eV, and the next band begins 5.40 eV above that."]}, "run_times": {"this_property": ["Our DFT code, r²SCAN single point with density of states (24 atoms, 80 k-points, 810-point k-mesh for the density of states): 63 s on 16 vCPUs (AMD EPYC)."]}}